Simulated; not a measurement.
{"formula": "Nb3Ir2Se10", "space_group": "P-1", "property": "plasma frequency and Fermi velocity", "method": {"name": "r²SCAN+rVV10", "program": "The DFT code and BoltzTraP2 26.3.1", "known_error": "In our tests on 28 metals, its plasma frequencies missed the measured ones by 13% in the median and were mostly too high, most of all in the magnets Fe and FeSn, at 1.7 and 2.6 times the measured."}, "notes": ["BoltzTraP2 interpolated the bands from 912 irreducible k-points. The sums over the Fermi surface are at 300 K, without spin–orbit coupling. The plasma frequency is Drude's, unscreened. All electrons are taken to have one mean free path λ, which isn't calculated. Correlations that make electrons heavier are left out."], "structure": {"cell": {"a": 5.857, "b": 7.239, "c": 8.834, "alpha": 109.62, "beta": 109.1, "gamma": 89.69}, "sites": [["Ir", "2i", 0.3712, 0.7943, 0.7918], ["Nb", "1a", 0, 0, 0], ["Nb", "2i", 0.1554, 0.3658, 0.3574], ["Se", "2i", 0.018, 0.9747, 0.6984], ["Se", "2i", 0.1956, 0.4425, 0.6932], ["Se", "2i", 0.229, 0.3518, 0.0897], ["Se", "2i", 0.4038, 0.8616, 0.0992], ["Se", "2i", 0.4092, 0.7317, 0.5036]], "relaxed_in": "r²SCAN+rVV10", "starting_structure": "a calculated one from the Materials Project"}, "values": {"plasma_frequency_eV": 1.39, "rms_fermi_velocity_1e5_m_per_s": 2.47, "resistivity_times_mean_free_path_1e-16_ohm_m2": 67.0, "lowest_plasma_frequency_eV": 0.46, "highest_plasma_frequency_eV": 1.89, "resistivity_times_mean_free_path_along_best_axis_1e-16_ohm_m2": 41.2, "resistivity_times_mean_free_path_along_worst_axis_1e-16_ohm_m2": 449}, "ground_state": {"method": "r²SCAN+rVV10", "program": "dft", "energy_above_hull_meV_per_atom": 102, "magnetic_order": "none"}, "notes_on_the_results": {"notes": ["The plasma frequency is 1.89 eV at 3° from [1−1−1], 1.42 at 27° from the normal to the bc plane and 0.46 at 15° from [1−11], with a root mean square of 1.39. On their own k-mesh, these sums have 0.27 states per eV and atom at the Fermi level.", "The resistivity times λ is 41.2 × 10⁻¹⁶ Ω m² at 4° from [1−1−1], 54.6 at 24° from [111] and 449 at 16° from [1−11], with a harmonic mean of 67.0."]}, "run_times": {"this_property": ["r²SCAN+rVV10 single point with band energies, 5 runs (15 atoms, 175 k-points): from 49 s (bands at 122 k-points) to 2.0 min (bands at 912 k-points) on 16 vCPUs (Intel Xeon), summing to 6.0 min.", "BoltzTraP2, band interpolation and Boltzmann transport, 3 runs (15 atoms, 4 bands): from 3 s (122 irreducible k-points) to 5 s (912 irreducible k-points) on 4 vCPUs (AMD EPYC), summing to 11 s.", "Together these used 96 vCPU-minutes."]}}